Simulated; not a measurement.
{"formula": "RbNaPbF6", "space_group": "P312", "property": "refractive index and optical absorption", "method": {"name": "r²SCAN by independent particles, moved to HSE06's gap, without excitons, local fields, phonons or spin–orbit coupling", "program": "dft", "known_error": "In our tests on 54 crystals with direct gaps over 1.2 eV, it missed the refractive index measured below the gap by 3% on average, while Abbe numbers were about a quarter too high, and absorption near the edge was often only half the measured."}, "notes": ["If p, d or f levels of Pb form a band edge, spin–orbit coupling mixes them, which can brighten a weak or forbidden transition, though not one that parity forbids, and can shrink the spread between polarisations.", "The onsets rest on HSE06's gap, which is too narrow in such halides, and leave out excitons, which lower a real edge and so take back part of that error. In our tests on five, that gap lay from 1.5 eV under the measured edge of absorption to 0.3 above it.", "The remaining notes are on the crystal's structure and ground state.", "The gap of a halide in r²SCAN is typically 25 to 35% too narrow, by our tests."], "values": {"refractive_index_at_long_wavelengths": 1.42, "electronic_permittivity": 2.01, "refractive_index_at_589_nm": 1.43, "refractive_index_at_589_nm_by_polarisation": {"across c": 1.43, "along c": 1.42}, "birefringence_at_long_wavelengths": 0.011, "birefringence_at_589_nm": 0.012, "abbe_number": 49, "onset_of_direct_absorption_at_1_per_μm_eV": 6.06, "onset_above_band_gap_eV": 0.22, "onset_of_direct_absorption_at_10_per_μm_eV": 6.29, "direct_absorption_at_589_nm_per_μm": 0, "efficiency_of_an_ideal_solar_cell_0.5_μm_thick_by_direct_absorption_percent": 0.0}, "structure": {"cell": {"a": 5.888, "c": 5.86}, "sites": [["Rb", "1a", 0, 0, 0], ["Na", "1d", "1/3", "2/3", 0.5], ["Pb", "1f", "2/3", "1/3", 0.5], ["F", "6l", 0.3877, 0.0281, 0.6979]], "relaxed_in": "r²SCAN", "starting_structure": "a calculated one from the Alexandria database"}, "ground_state": {"method": "r²SCAN", "program": "dft", "energy_above_hull_meV_per_atom": 20, "magnetic_order": "none"}, "notes_on_the_results": {"notes": ["Every transition is moved up by 1.26 eV, which makes the least direct gap 5.84 eV, as in HSE06. That is also its band gap.", "The transition across r²SCAN's least direct gap, at Γ, is forbidden or nearly so: its Kane energy 2|p|²/m is under 0.01 eV. The first transition at that point whose mean Kane energy is 1 eV or more lies 0.39 eV higher.", "Some polarisation reaches 1 per μm at 6.00 eV, and at 6.10 eV all of them do, a spread of 0.10 eV. By axis, it is first reached at 6.10 eV across c and 6.00 eV along c.", "Up to 13 eV, the mean ε₂, smoothed by 0.1 eV, has peaks of 2.0 at 6.8 eV, 5.5 at 8.4 eV and 0.96 at 10.9 eV."]}, "run_times": {"this_property": ["HSE06 single point with band energies (9 atoms, 4×4×4 k-mesh, bands at 1 k-point): 12 s on 16 vCPUs (Intel Xeon).", "r²SCAN single point with independent-particle optics (9 atoms, 5×5×5 k-mesh, 72 bands, k·p interpolation between the k-points): 51 s on 4 vCPUs (Intel Xeon).", "r²SCAN single point with independent-particle optics (9 atoms, 5×5×5 k-mesh, 1 k-point for the optics, 21 empty bands): 21 s on 4 vCPUs (Intel Xeon).", "Together these used 8.0 vCPU-minutes."]}}